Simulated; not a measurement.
{"formula": "SrIrTeO6", "space_group": "P312", "property": "magnetic ordering temperature, exchange couplings and magnons", "method": {"name": "r²SCAN fit to collinear orders' energies, with a classical Monte Carlo", "program": "The DFT code and UppASD 6.0.2", "known_error": "On insulators in our tests, it came within a quarter of the measured ordering temperature for 8 of 17, and was mostly too high."}, "notes": ["These values belong to the calculated collinear order, which may well not be the real one, and another order would have others.", "The couplings are from the energies of collinear orders, with the relaxed crystal held. 16 runs were made, in cells of up to 36 atoms. The k-meshes have 36 to 80 points. The order's distortion, which is averaged out of the structure, is left out of these runs too. It lowers the calculated order, so the model can understate that order's stability and its ordering temperature.", "The Curie–Weiss temperature is much rougher than an ordering temperature, and can have the wrong sign where couplings compete.", "With the same couplings, quantum spins S would have mean-field and Curie–Weiss temperatures (S + 1)/S times as large as these classical ones.", "The values leave out spin–orbit coupling.", "The remaining notes are on the crystal's structure and ground state.", "The magnetic orders were compared without spin–orbit coupling, which is strong on Ir, and can change which is lowest.", "r²SCAN can choose the wrong magnetic order, or give one to a crystal that really has none."], "caution": "Some of these results are doubtful; see the notes after them.", "structure": {"cell": {"a": 5.256, "c": 5.368}, "sites": [["Sr", "1a", 0, 0, 0], ["Ir", "1d", "1/3", "2/3", 0.5], ["Te", "1f", "2/3", "1/3", 0.5], ["O", "6l", 0.3753, 0.0071, 0.7008]], "relaxed_in": "r²SCAN", "starting_structure": "a calculated one, made by putting other elements into a structure from the Materials Project or the Crystallography Open Database and relaxing it with the learned potential PET-OMat"}, "values": {"neel_temperature_K": null}, "ground_state": {"method": "r²SCAN", "program": "dft", "energy_above_hull_meV_per_atom": 28, "magnetic_order": "antiferromagnetic", "kind_of_order_is_decided_in_this_method": false}, "notes_on_the_results": {"notes": ["The fit is too poor for any of the figures below to be given as a value. Such a misfit comes from couplings of more than two spins, from orbitals that are filled differently in different orders, or from longer couplings than could be fitted.", "They are fitted to E = −Σ J e·e over pairs of unit vectors, so a positive J favours parallel spins. There are 5 couplings, out to 9.1 Å, which take in those of longer bonds. Of the couplings, 3 are too small to tell from none, and taken as none. The fit misses the energies by 1.4 meV per spin, where those energies span 14 meV per spin. The spins are Ir 1.0 μB, by the orders' net moments.", "The chief couplings in meV, each with the first atom's number of such neighbours: Ir–Ir +1.17 (6 at 5.26 Å), +1.67 (6 at 9.10 Å).", "All of one atom's couplings add up to: Ir +17.0 meV.", "In the model this order is stable against every small turn, so no spiral, canting or other order lies lower.", "In a classical Monte Carlo (UppASD) it orders at 45 K, against 66 K in mean field. In one direction its order has next to no stiffness, since its layers or chains are hardly coupled or since couplings cancel, and a lone layer or chain of such spins never quite orders. So the Monte Carlo's figure is only an estimate: the temperature at which the order spreads across the finite sample that was simulated, or across one of its layers. Whether and where the real crystal orders would depend on its anisotropy and on quantum fluctuations, which are left out. The Curie–Weiss temperature is +66 K.", "Magnons, by UppASD's linear spin-wave theory without anisotropy: their band is 46 meV wide, and the long waves depend too much on distant couplings to be settled.", "The remaining notes are on the crystal's structure and ground state.", "The magnetic order is undecided, since the lowest states are too close to rank with confidence.", "A distortion to a lower symmetry strains the crystal by up to 1.5% and shifts atoms by up to 0.05 Å, which is averaged out in the structure that is given.", "Without a U, the gap in r²SCAN of a compound with moments on an open d shell can be several times too narrow."]}, "run_times": {"this_property": ["r²SCAN single point, 2 runs (18 atoms, 75 k-points, spin-polarised): 18 to 19 s each on 4 vCPUs (AMD EPYC).", "r²SCAN single point, 14 runs (spin-polarised): from 12 s (18 atoms, 72 k-points) to 47 s (36 atoms, 36 k-points) on 16 vCPUs (AMD EPYC), summing to 6.9 min.", "UppASD, classical Heisenberg Monte Carlo temperature scan with the model's ground state and spin waves (2 spins and 12 couplings per cell, supercells of some thousands of spins): 46 s on 16 vCPUs (AMD EPYC).", "Together these used 2.1 vCPU-hours."]}}